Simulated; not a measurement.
{"property": "capture of carriers at a defect's level", "host": "4H-SiC", "formula": "SiC", "space_group": "P6_3mc", "defect": "Mg on a site of Si next to P on a site of C", "symbol": "Mg_Si–P_C", "level": "(+1/0)", "lies_on": "the quasi-cubic site of C and the quasi-cubic site of Si", "series": ["Capture at the levels of Mg_Si–P_C in 4H-SiC", "Capture at the (+1/0) level of Mg_Si in 4H-SiC, alone and with a neighbouring defect", "Capture at the (+1/0) level of P_C in 4H-SiC, alone and with a neighbouring defect"], "method": "Every value is calculated by DFT, and not measured, in our plane-wave PAW DFT code. Each is under its method's name: the screened hybrid HSE06; DD-r²SCAN, which is r²SCAN with a share of 1/ε∞ = 0.151 of unscreened exact exchange; the middle-range hybrid HISS; or plain r²SCAN, whose gap is too narrow. The cell has 160 sites, on r²SCAN's lattice, with a shifted 2×2×2 k-mesh and smooth cutoffs centred on 390 eV (HSE06, DD-r²SCAN, HISS and r²SCAN). Each charge's start came from a search of many sites, shapes and spins in r²SCAN and HSE06, on an earlier build. HSE06 relaxed those starts. To find two states that a downhill path joins, one charge's structure is then given the other charge and relaxed. Each method relaxed both states at those spins, and followed each along the line through the minima, with closed shells kept unpolarised. Lower electronic states were searched for at both minima's structures, and not at the other points. The points take a looser SCF tolerance than the default, which moved a test's energy by under 0.2 meV. Where the carrier leaves its orbital on the defect, the difference of the two curves is extended as a straight line. Levels have Kumagai and Oba's correction (Phys. Rev. B 89, 195205), and count from that method's own band edges. The ions beyond the cell are added, as a second vibration that a point charge displaces, to the relaxation energies, Huang–Rhys factors, light, barriers and cross-sections. Cross-sections follow Alkauskas, Yan and Van de Walle (Phys. Rev. B 90, 075202), on each method's anharmonic curves. All take HSE06's electron–phonon coupling with the bands within 26 meV of the edge, uncorrected for the cell's charge, and a point charge's Sommerfeld factor at HSE06's harmonic mean mass. That analysis is by our own code. There is no spin–orbit coupling, dispersion term, vibrational entropy or narrowing of the gap by vibrations.", "lab_check": {"result": "This kind missed most of the marks that were set before it was compared with measurements. Only its levels passed. The figures are HSE06's, mostly for Si, Ge and GaN, and no gate oxide or silicon nitride was checked.", "levels": "Passed in HSE06 and DD-r²SCAN, and missed in the other two. 55 of 57 were found, and missed by 0.13 eV on average (10% of the gap), and by up to 0.67. DD-r²SCAN's missed by 0.13, HISS's by 0.18 and r²SCAN's by 0.28. Differences within a host missed by 0.14 eV, which is 90% of their mean size, though those over 0.2 eV had the right sign in 93% of pairs. The only three in oxides (Ga₂O₃ and ZnO) were all about 0.4 eV too shallow (34 to 71% of their depth). HSE06's gaps of GaN and AlN are 8% too narrow, and the other hybrids' 5 to 16% too wide. Oxides' gaps may be further off.", "relaxation_energies": "Missed. 20 were too large by 0.17 eV on average (53% of the measured mean), as an offset and not a factor, and the other hybrids' were larger still. In GaN about 0.07 eV of that comes from how the measured ones are defined. Changes within a host were good to 28%, and those over 0.1 eV had the right sign in 96% of pairs. Ten phonon energies were 37% too low, largely as they leave out the ions beyond the cell.", "light": "Missed. All 16 energies were too low, by 0.45 eV on average (17%; DD-r²SCAN's missed by 12% and HISS's by 11%) and by up to 1.3 in ZnO, though changes over 0.2 eV within a host all had the right sign. Ten widths in GaN were within 11% on average, but their order was unreliable.", "cross_sections": "Missed badly. 30 of 44 got a value. The 16 that release under three times their relaxation energy were off by a median factor of 10, and by up to 10⁵. The other 14 were off by a median factor of about 6,000, and by up to 10¹⁰ or more, nearly all too low, as were all 7 at attractive centres.", "barriers": "Missed. The cross-sections' own had a value for only 11, which missed by 0.02 eV on average, or as much as their size. Of the 16 classical barriers on the curves, 8 were under 0.1 eV, and the rest were 0.12 to 2.3 eV. So a high barrier or a small cross-section here doesn't show that the real capture is slow."}, "known_error": "A random sample, of 69 levels of 25 defects, was repeated in HSE06 in a cell about twice as large, at one k-point. In gaps over 2 eV the levels moved by 0.3% of the gap on average, the relaxation energies by 1.5% of their mean and the barriers by 5% of theirs. In narrower gaps those were 1.3%, 7% and 27%, the last mostly in a few cases. Cross-sections typically moved under twofold, but at worst by over 10⁵ (in Ge). By the later, fuller set of those repeats, about one in nine distances between the minima, and one in seven Huang–Rhys factors, moved by 10% or more. Searching 26 crossings in all coordinates changed their barriers by about 20% of their mean, and lowered 5 by over 0.1 eV. In a small cell, VASP's HSE06 repeated 172 sums of the two relaxation energies to 0.3% of their mean in the wider gaps, and to 0.5% in the narrower. In one more it ended in another electronic state, and was 55% higher. A barrier that rests on an extended curve is rough. Searching 61 defects again, with three times the random moves, found a lower state at 7 of their 183 stable charges (4%).", "definitions": "Q is the mass-weighted distance along the straight line from the higher charge's minimum (x = 0) to the lower's (x = 1). A charge's relaxation energy is its energy at the other's structure above its own minimum. Its phonon energy is from the cell's curvature along Q about that minimum, and its Huang–Rhys factor counts the phonons in its relaxation. A barrier on the curves is the least classical energy at which the two states meet, with the carrier at its band's edge. Tunnelling or a crossing off the line can make a real activation energy far lower, and a repulsive centre's field adds to it. Marcus's is (released − λ)²/4λ, for the mean relaxation energy λ, where the two are within twofold. A capture is inverted if it releases more than the final charge's relaxation energy. Light's energies are vertical ones, between the level and that band's edge. They're given where they lie in the gap and both charges keep the carrier on the defect, and don't show that it glows. A width is at half height, for a Gaussian. It takes one vibration along the line for all those in the cell, and so is narrower than they would give wherever soft and stiff ones both take part. A cross-section is for direct capture by many phonons alone, into one final structure, and is the coefficient over √(3kT/m), with the density-of-states mass. It leaves out capture through excited or hydrogen-like states, other vibrations, Auger capture and light, so a real one can be far larger. The carrier is taken to be in its band, though many oxides trap holes by themselves. A host's atom between the sites, with an empty site beside it, has sometimes just swung aside by about 1 Å, with its bonds whole. A small v is a vacancy.", "notes_with_values_in_HSE06_unless_they_name_another_method": ["Some of these results are doubtful; see the notes after them."], "band_gap_eV": {"HSE06": 3.14, "DD-r²SCAN": 3.5, "HISS": 3.68, "r²SCAN": 2.61}, "level_above_valence_band_eV": {"HSE06": 0.44, "DD-r²SCAN": 0.6, "HISS": 0.7, "r²SCAN": 0.15}, "distance_between_the_minima_u½Å": {"HSE06": 0.92, "DD-r²SCAN": 0.93, "HISS": 0.99, "r²SCAN": 0.78}, "longest_move_of_an_atom_Å": {"HSE06": 0.07, "DD-r²SCAN": 0.07, "HISS": 0.08, "r²SCAN": 0.06}, "part_of_each_relaxation_energy_from_ions_beyond_the_cell_eV": 0.09, "states": [{"charge": 1, "net_spin_μB": 2, "structure_in_HSE06": "One Mg lies 0.64 Å from a 4-fold site of Si, with 4 C at 2.01 to 2.44 Å and 1 P at 2.36 Å. One P lies on a 4-fold site of C, with 3 Si at 2.14 to 2.17 Å and 1 Mg at 2.36 Å. Those two atoms are 2.36 Å apart.", "relaxation_energy_eV": {"HSE06": 0.36, "DD-r²SCAN": 0.38, "HISS": 0.46, "r²SCAN": 0.21}, "phonon_energy_meV": {"HSE06": 53, "DD-r²SCAN": 54, "HISS": 56, "r²SCAN": 49}, "Huang_Rhys_factor": {"HSE06": 5.8, "DD-r²SCAN": 6.2, "HISS": 7.3, "r²SCAN": 3.2}}, {"charge": 0, "net_spin_μB": 1, "structure_in_HSE06": "One Mg lies 0.57 Å from a 4-fold site of Si, with 4 C at 2.03 to 2.52 Å and 1 P at 2.34 Å. One P lies on a 4-fold site of C, with 3 Si at 2.13 to 2.16 Å and 1 Mg at 2.34 Å. Those two atoms are 2.34 Å apart.", "relaxation_energy_eV": {"HSE06": 0.39, "DD-r²SCAN": 0.42, "HISS": 0.49, "r²SCAN": 0.25}, "phonon_energy_meV": {"HSE06": 57, "DD-r²SCAN": 58, "HISS": 60, "r²SCAN": 53}, "Huang_Rhys_factor": {"HSE06": 6.1, "DD-r²SCAN": 6.5, "HISS": 7.4, "r²SCAN": 3.8}}], "electron_capture": {"reaction": "Mg_Si–P_C(+1) + e⁻ → Mg_Si–P_C(0)", "centre": "attractive", "energy_released_eV": {"HSE06": 2.7, "DD-r²SCAN": 2.9, "HISS": 2.98, "r²SCAN": 2.46}, "barrier_rests_on_an_extended_curve_in": "HSE06, DD-r²SCAN, HISS and r²SCAN", "barrier_on_the_curves_eV": {"HSE06": "over 2.5", "DD-r²SCAN": "over 2.5", "HISS": "over 2.5", "r²SCAN": "over 2.5"}, "Marcus's_barrier_eV": {"HSE06": "over 2.5", "DD-r²SCAN": "over 2.5", "HISS": "over 2.5", "r²SCAN": "over 2.5"}, "emitted_light_eV": {"HSE06": 2.31, "DD-r²SCAN": 2.48, "HISS": 2.49, "r²SCAN": 2.21}, "its_width_at_0_K_eV": {"HSE06": 0.38, "DD-r²SCAN": 0.4, "HISS": 0.43, "r²SCAN": 0.3}, "absorbed_light_that_frees_the_carrier_eV": {"HSE06": 3.06, "DD-r²SCAN": 3.28, "HISS": 3.44}, "doubts_on_the_cross_section": "In HSE06 the capture releases over three times its relaxation energy, where one vibration gives far too little, and other routes usually take over. An attractive centre often captures much faster through its hydrogen-like states.", "direct_multiphonon_cross_section_at_300_K_cm²": {"HSE06": "under 1e-24", "DD-r²SCAN": "under 1e-24", "HISS": "under 1e-24", "r²SCAN": "under 1e-24"}, "in_HSE06": {"coupling_eV_per_u½Å": 0.015, "coupling_taken_at": "Mg_Si–P_C(0)", "Sommerfeld_factor_at_300_K": 9.5}}, "hole_capture": {"reaction": "Mg_Si–P_C(0) + h⁺ → Mg_Si–P_C(+1)", "centre": "neutral", "energy_released_eV": {"HSE06": 0.44, "DD-r²SCAN": 0.6, "HISS": 0.7, "r²SCAN": 0.15}, "barrier_rests_on_an_extended_curve_in": "HSE06, DD-r²SCAN and HISS", "barrier_on_the_curves_eV": {"HSE06": 0.01, "DD-r²SCAN": 0.04, "HISS": 0.04, "r²SCAN": 0.01}, "Marcus's_barrier_eV": {"HSE06": 0.0, "DD-r²SCAN": 0.02, "HISS": 0.03, "r²SCAN": 0.01}, "emitted_light_eV": {"HSE06": 0.08, "DD-r²SCAN": 0.22, "HISS": 0.24}, "absorbed_light_that_frees_the_carrier_eV": {"HSE06": 0.83, "DD-r²SCAN": 1.03, "HISS": 1.19, "r²SCAN": 0.4}, "direct_multiphonon_cross_section_at_300_K_cm²": {"HSE06": 1.7e-14, "DD-r²SCAN": 1e-14, "HISS": 1e-14, "r²SCAN": 1.7e-14}, "its_range_among_the_hybrids_in_decades": 0.2, "in_HSE06": {"coupling_eV_per_u½Å": 0.07, "coupling_taken_at": "Mg_Si–P_C(+1)", "Sommerfeld_factor_at_300_K": 1.0, "coefficient_at_300_K_cm³_per_s": 1.6e-07, "cross_section_cm²": {"150 K": 2.4e-14, "450 K": 1.4e-14}, "its_activation_energy_near_300_K_eV": -0.01}}, "agreement_between_methods": {"the_level_lies": {"in the gap's lower half": "HSE06, DD-r²SCAN, HISS and r²SCAN"}, "the_lower_barrier_on_the_curves_is": {"the hole's": "HSE06, DD-r²SCAN, HISS and r²SCAN"}, "the_electron's_capture_is": {"inverted": "HSE06, DD-r²SCAN, HISS and r²SCAN"}, "the_hole's_capture_is": {"inverted": "HSE06, DD-r²SCAN and HISS", "not inverted": "r²SCAN"}, "range_of_λ_among_the_hybrids_as_percent_of_its_mean": 24}, "atoms_in_HSE06": {"orbital_that_takes_the_carrier": "By Löwdin's projections at x = 0.5 and one k-point, which can make like atoms differ, it has 50% on C2 (mostly p) and 9% on P1 (mostly p), and 7% on the half of the atoms that is furthest from the defect.", "bonds_and_near_distances_that_change_most_Å_from_+1_to_0": ["C4–Mg1 2.439 → 2.521", "C2–Mg1 2.108 → 2.027", "Si4–C2 1.891 → 1.819", "Si6–C2 1.850 → 1.809", "C2–Si5 1.855 → 1.815", "Si3–P1 2.166 → 2.133"], "columns": "atom | place at x = 0, in Å from the defect's middle | move to x = 1, in Å | moments at x = 0 and 1, in μB | Bader charges likewise", "nearest_atoms": ["Mg1 | 0.03 0.02 -1.18 | -0.03 0.02 0.07 | 0.12 0.06 | 1.63 1.63", "P1 | -0.03 -0.02 1.18 | 0.04 -0.02 0.04 | 0.13 0.05 | -1.97 -2.04", "C1 | 1.78 1.03 -1.27 | 0.00 -0.01 0.00 | 0.01 0.01 | -2.88 -2.89", "C2 | -1.81 1.04 -1.25 | 0.04 -0.03 -0.02 | 0.46 0.01 | -2.42 -2.88", "C3 | 0.00 -2.08 -1.25 | 0.00 0.01 -0.01 | 0.46 0.46 | -2.42 -2.42", "Si1 | -1.73 -1.00 2.05 | 0.01 0.01 -0.01 | 0.00 0.00 | 2.79 2.79", "Si2 | 0.01 1.98 2.02 | 0.00 -0.01 0.00 | 0.02 0.01 | 2.79 2.78", "Si3 | 1.72 -0.98 2.02 | 0.01 -0.01 0.03 | 0.02 0.00 | 2.79 2.79", "C4 | 0.02 0.01 -3.62 | -0.01 0.01 -0.02 | 0.04 0.02 | -2.84 -2.85", "Si4 | -1.59 0.93 -3.13 | -0.02 0.01 0.05 | 0.05 0.00 | 2.84 2.86", "Si5 | -1.54 2.73 -0.53 | -0.02 -0.05 -0.04 | 0.04 0.01 | 2.88 2.88", "Si6 | -3.14 -0.01 -0.52 | 0.03 0.04 -0.04 | 0.04 0.00 | 2.88 2.89", "C5 | -4.65 0.90 -1.17 | -0.02 0.00 0.00 | 0.04 0.00 | -2.82 -2.86"]}, "curves_in_HSE06": {"columns": "x | Q in u½Å | the cell's energy in eV above its own minimum, of Mg_Si–P_C(+1) | of Mg_Si–P_C(0). Brackets mark a point that the curve leaves out, as one charge's electrons are changing their state there or before it, and a dash one that wasn't obtained.", "points": ["-3.11 | -2.85 | 2.588 | –", "-2.26 | -2.07 | 1.392 | –", "-1.47 | -1.35 | 0.597 | –", "-0.71 | -0.65 | 0.141 | (0.505)", "0.00 | 0.00 | 0.000 | 0.305", "0.25 | 0.23 | 0.017 | 0.176", "0.50 | 0.46 | 0.069 | 0.079", "0.75 | 0.69 | 0.154 | 0.020", "1.00 | 0.92 | 0.268 | 0.000", "1.66 | 1.52 | (0.442) | 0.146", "2.33 | 2.14 | – | 0.608", "3.01 | 2.76 | – | 1.407", "3.71 | 3.40 | – | 2.606"]}, "host_crystal": {"primitive_cell_Å": ["3.0779 0.0000 0.0000", "-1.5390 2.6655 0.0000", "0.0000 0.0000 10.0772"], "supercell_matrix": [[0, 4, 0], [2, -1, -1], [-5, -2, 0]], "nearest_image_Å": 12.3, "means_over_directions_in_r²SCAN": {"optical_permittivity": 6.64, "static_permittivity": 10.0, "mean_longitudinal_optical_phonon_meV": 121}, "masses_of_one_band_and_valley_in_HSE06": {"electron": {"density_of_states": 0.35, "harmonic_mean": 0.34}, "hole": {"density_of_states": 1.6, "harmonic_mean": 0.68}}}, "notes_on_the_results": {"notes_with_values_in_HSE06_unless_they_name_another_method": ["In the search for starts Mg_Si–P_C(+1) had another spin within 0.1 eV, so its spin is undecided.", "In r²SCAN the carrier moves to other atoms on the way to the conduction band, and the curves follow it. Its first orbital might give a lower barrier."]}, "run_times": ["HSE06 relaxation and search for lower electronic states in our DFT code, 3 runs (160 atoms): 26 to 37 s each on one H100.", "HSE06 in our DFT code: both charges' relaxations, the points of both curves, and the searches for lower electronic states (160 atoms): 202 s on one H100.", "HSE06 relaxation of the perfect supercell, and band edges in the primitive cell, in our DFT code (160 atoms): 12 s on one H200.", "HSE06 electron–phonon couplings with the band edges in our DFT code (160 atoms): 132 s on one H100.", "DD-r²SCAN in our DFT code: both charges' relaxations, the points of both curves, and the searches for lower electronic states (160 atoms): 234 s on one H100.", "DD-r²SCAN relaxation of the perfect supercell, and band edges in the primitive cell, in our DFT code (160 atoms): 15 s on one H100.", "HISS in our DFT code: both charges' relaxations, the points of both curves, and the searches for lower electronic states (160 atoms): 234 s on one H100.", "HISS relaxation of the perfect supercell, and band edges in the primitive cell, in our DFT code (160 atoms): 33 s on one H200.", "r²SCAN in our DFT code: both charges' relaxations, the points of both curves, and the searches for lower electronic states (160 atoms): 994 s on 32 vCPUs (Intel Xeon 6975P-C).", "r²SCAN relaxation of the perfect supercell, and band edges in the primitive cell, in our DFT code (160 atoms): 17 s on 32 vCPUs (AMD EPYC)."]}